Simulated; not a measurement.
{"formula": "Cr2N", "space_group": "P-31m", "property": "relaxed structure and ground state", "method": {"name": "optB88-vdW", "program": "VASP 6.6.1", "in_general": "The crystal is relaxed with density functional theory in VASP, a plane-wave PAW code, using optB88-vdW, a nonlocal van der Waals functional, with spin. DFT starts from a learned potential's guess (PET-MAD or PET-OMat) where that lies near the starting structure, and from the starting structure too where the guess goes far. A few collinear magnetic orders are tried wherever a moment survives, and the relaxation keeps the starting symmetry unless such an order lowers it. All this is at 0 K, for perfectly ordered crystals, without zero-point energy, spin–orbit coupling or a Hubbard U. VASP gives the energies, forces and stresses, and our own optimiser moves the atoms and the cell, with the stress corrected for the finite cutoff.", "caveats": ["This functional's exchange is a GGA's, which makes a magnetic insulator's gap far too narrow, or closes it. In our test rev-vdW-DF2 gave NiCl₂ 1.0 eV, where HSE06 gave 4.2."]}, "notes": ["This functional's exchange is a GGA's, which makes a magnetic insulator's gap far too narrow, or closes it. In our test rev-vdW-DF2 gave NiCl₂ 1.0 eV, where HSE06 gave 4.2."], "values": {"volume_Å3_per_atom": 9.78, "density_g_per_cm3": 6.68, "formation_energy_eV_per_atom": -0.496, "band_gap_eV": 0.0, "magnetic_order": "antiferromagnetic", "net_spin_moment_μB_per_formula_unit": 0.0, "largest_atomic_spin_moment_μB": 0.91}, "structure": {"cell": {"a": 4.775, "c": 4.459}, "sites": [["Cr", "6k", 0.3313, 0, 0.2479], ["N", "1a", 0, 0, 0], ["N", "2d", "1/3", "2/3", 0.5]], "relaxed_in": "optB88-vdW", "starting_structure": "a measured one from the Crystallography Open Database", "before_relaxation": {"space_group": "P-31m", "cell": {"a": 4.811, "c": 4.477}, "sites": [["Cr", "6k", 0.333, 0, 0.2491], ["N", "1a", 0, 0, 0], ["N", "2d", "1/3", "2/3", 0.5]]}}, "measured": ["Measured at an unlisted temperature: a = 4.811 Å and c = 4.477 Å (Cabana et al., Inorganic Chemistry, 2004; COD 4311894). The relaxed volume is 1.9% smaller. In the measured cell, the relaxed fractional coordinates put every atom within 0.01 Å of its measured place."], "notes_on_the_results": {"notes": ["Relaxed Cr₂N: space group P-31m, 9 atoms in the primitive cell, 9.78 Å³ per atom, 6.68 g/cm³", "Neighbours: Cr has 3 N (1 at 1.93 and 2 at 1.95 Å) and 12 Cr at 2.72 to 2.77 Å. N1 has 6 Cr at 1.93 Å [NCr₆ octahedron]. N2 has 6 Cr at 1.95 Å [NCr₆ octahedron].", "Formation energy: −0.496 eV per atom, from antiferromagnetic bcc Cr (space group Im-3m) and N₂ molecules.", "Magnetism: antiferromagnetic, with no net moment. Spins are opposed in 2/3 of the Cr–Cr pairs at 2.72 Å and in 2/3 at 2.74 Å. The spins form alternating (100) layers, 1.4 Å apart. The pairs that N bridges at over 140° are Cr–N–Cr at 3.86 Å (180°) and 3.90 Å (180°), all parallel. The moments within atomic spheres, whose radii are about 0.4 of each atom's shortest bond and so grow with it, are Cr ±0.91 and ±0.83; N1 ±0.04; N2 ±0.03 μB. DFT often gives a metal weak moments that the real one lacks, so these may not be real.", "This is the lowest state found from 20 collinear starts. On the structure relaxed from parallel spins, rougher runs with fewer k-points give the states these energies in meV per Cr, by the share of Cr–Cr pairs that are opposed: this order (2/3 at 2.67 Å, 2/3 at 2.70 Å, 2/3 at 2.74 Å and none at 3.88 Å), −1.6; no moments, 0; all at 2.67 Å, none at 2.70 Å, none at 2.74 Å and all at 3.88 Å (0.3 μB on only 2/3 of the Cr), +0.9. With each relaxed and with the full k-points, this state lies 5.2 meV per Cr below the state without moments.", "This order strains the crystal by up to 0.7% and shifts atoms by up to 0.04 Å, which is averaged out in the structure above.", "Band gap (optB88-vdW): none, so it is a metal. The density of states at the Fermi level, averaged over about 0.1 eV, is 0.92 per eV per atom."]}, "run_times": {"this_calculation": ["VASP, optB88-vdW single point, 22 runs (9 atoms): from 45 s (392 k-points, light settings) to 11 min (7×7×7 k-mesh, spin-polarised, light settings) on 16 vCPUs, summing to 81 min.", "VASP, optB88-vdW single point, 8 runs (18 atoms, spin-polarised): from 3.7 min (150 k-points, light settings) to 15 min (192 k-points, light settings) on 32 vCPUs, summing to 72 min.", "The learned potential PET-OMat, finite-difference Hessian to precondition DFT's relaxation, 11 runs: from 8 s to 12 s (both of those: 9 atoms) on 4 vCPUs, summing to 1.7 min.", "VASP, optB88-vdW relaxation, 7 runs (9 atoms): from 4.1 min (9×9×9 k-mesh, 3 steps) to 46 min (7×7×7 k-mesh, spin-polarised, 8 steps) on 16 vCPUs (AMD EPYC), summing to 2.2 h.", "VASP, optB88-vdW relaxation, 4 runs (18 atoms, spin-polarised): from 18 min to 55 min (both of those: 144 k-points, 6 steps) on 32 vCPUs, summing to 2.4 h.", "VASP, optB88-vdW single point with band energies (18 atoms, 324 k-points, bands at 228 k-points, spin-polarised): 33 min on 32 vCPUs (AMD EPYC).", "Together these used 190 vCPU-hours."]}}